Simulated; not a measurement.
{"formula": "UP2O7", "space_group": "P1", "property": "Bader charges", "method": {"name": "r²SCAN+U (U = 1 eV on uranium), with Bader's analysis of the density", "program": "our DFT code", "known_error": "In our tests on over 100 crystals, our DFT code's and VASP's mean charges of an element differed by 0.01 e in the median, and by about 0.3 e at most, in perchlorates, where our DFT code's match a calculation with all the electrons."}, "notes": ["Sites are numbered by element in the order of the structure's list, and are given only where an element's atoms differ by 0.05 e or more.", "A Bader charge is not an oxidation state: in a salt it's usually smaller, and in an alloy it also counts how the atoms share the space.", "Our own script averages the atoms' charges, and gives any maximum of the density on a bond between two like atoms of a non-metal or metalloid to those atoms.", "The values leave out spin–orbit coupling.", "The remaining notes are on the crystal's structure and ground state.", "The ground state's moments on uranium are the spins alone, without the orbital moments that spin–orbit coupling brings. The real moments on uranium, and their order, may be quite different, or they may vanish.", "In our tests on UO₂, CeO₂ and CeF₃, the gap in r²SCAN+U was about 1 to 3 eV too narrow (against the measured gaps in Chen and Kaltsoyannis, J. Phys. Chem. C 126, 11426, 2022; Lukens et al., Chemical Science, 2023; and Itoh et al., Journal of Luminescence, 2009).", "With spin–orbit coupling a gap in r²SCAN+U is usually too narrow, so it needn't be nearer the real one than the gap without.", "r²SCAN+U can choose the wrong magnetic order, or give one to a crystal that really has none."], "caution": "The crystal's structure or ground state is in some doubt; see the notes after the results.", "structure": {"cell": {"a": 8.863, "b": 8.692, "c": 8.685, "alpha": 89.96, "beta": 90.4, "gamma": 89.57}, "sites": [["U", "1a", 0, 0, 0], ["U", "1a", -0.033, 0.4707, 0.4957], ["U", "1a", 0.4682, 0.501, 0.9972], ["U", "1a", 0.5059, 0.9711, 0.5011], ["P", "1a", 0.0699, 0.5909, 0.0978], ["P", "1a", 0.1035, 0.0765, 0.4052], ["P", "1a", 0.3685, 0.5788, 0.5913], ["P", "1a", 0.3967, 0.0929, 0.8991], ["P", "1a", 0.6006, 0.8953, 0.0961], ["P", "1a", 0.5701, 0.3775, 0.3966], ["P", "1a", 0.8691, 0.3958, 0.8994], ["P", "1a", 0.9017, 0.8773, 0.6007], ["O", "1a", -0.0276, 0.5352, 0.9537], ["O", "1a", 0.0037, 0.5242, 0.2436], ["O", "1a", 0.0788, 0.078, 0.2326], ["O", "1a", 0.0578, 0.7647, 0.0905], ["O", "1a", 0.0455, 0.223, 0.4795], ["O", "1a", 0.2361, 0.0402, 0.9235], ["O", "1a", 0.2066, 0.5446, 0.5458], ["O", "1a", 0.2299, 0.5351, 0.072], ["O", "1a", 0.2661, 0.0413, 0.449], ["O", "1a", 0.4274, 0.7242, 0.5169], ["O", "1a", 0.4085, 0.2664, 0.9084], ["O", "1a", 0.3915, 0.5811, 0.7642], ["O", "1a", 0.464, 0.0264, 0.7533], ["O", "1a", 0.4923, 0.0334, 0.0441], ["O", "1a", 0.4672, 0.4357, 0.5348], ["O", "1a", 0.5432, 0.7478, 0.0246], ["O", "1a", 0.5012, 0.432, 0.2459], ["O", "1a", 0.5682, 0.2041, 0.4135], ["O", "1a", 0.5878, 0.8932, 0.2699], ["O", "1a", 0.7468, 0.9486, 0.5766], ["O", "1a", 0.709, 0.4364, 0.9457], ["O", "1a", 0.7581, 0.9359, 0.0431], ["O", "1a", 0.7264, 0.4425, 0.4215], ["O", "1a", 0.8882, 0.392, 0.7264], ["O", "1a", 0.9261, 0.249, 0.9746], ["O", "1a", 0.9712, 0.9256, 0.7528], ["O", "1a", 0.8995, 0.7044, 0.5802], ["O", "1a", 1.0066, -0.0653, 0.4644]], "relaxed_in": "r²SCAN+U (U = 1 eV on uranium)", "starting_structure": "a calculated one from the Materials Project"}, "values": {"mean_charges_e": {"U": 2.85, "P": 3.91, "O": -1.52}, "charges_of_unlike_sites_e": {"O1": -1.61, "O2": -1.51, "O3": -1.51, "O4": -1.51, "O5": -1.51, "O6": -1.51, "O7": -1.51, "O8": -1.51, "O9": -1.51, "O10": -1.51, "O11": -1.51, "O12": -1.51, "O13": -1.51, "O14": -1.61, "O15": -1.61, "O16": -1.52, "O17": -1.51, "O18": -1.51, "O19": -1.51, "O20": -1.51, "O21": -1.51, "O22": -1.51, "O23": -1.51, "O24": -1.5, "O25": -1.51, "O26": -1.51, "O27": -1.51, "O28": -1.61}, "mean_basin_volumes_Å3": {"U": 17.9, "P": 2.8, "O": 18.4}}, "ground_state": {"method": "r²SCAN+U", "program": "our DFT code", "energy_above_hull_meV_per_atom": 12, "magnetic_order": "ferromagnetic", "kind_of_order_is_decided_in_this_method": false}, "notes_on_the_results": {"notes": ["The basins leave out 9% of the cell, where the density is under 0.001 electrons per bohr³.", "The remaining notes are on the crystal's structure and ground state.", "The crystal's relaxation moved far from the starting structure.", "The crystal lies 12 meV per atom above another structure of this formula, one from the Materials Project in space group Pna2_1.", "The magnetic order is undecided, since the lowest states are too close to rank with confidence.", "The gap depends on the order: in r²SCAN+U and on the same k-points, another state, with opposed spins and no net moment, has a gap that is 0.07 eV wider.", "The ground state's band edges weren't searched for again with spin–orbit coupling, so its gap with that may be too wide."]}, "run_times": {"this_property": ["Our DFT code, r²SCAN+U single point with Bader charges (40 atoms, 96 k-points, spin-polarised): 7.4 min on 16 vCPUs (AMD EPYC)."]}}